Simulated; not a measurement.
{"subject": "a clean grain boundary", "material": "Mo (bcc)", "boundary": "Σ67 (776)[1-10] symmetric tilt boundary", "method": "Plane-wave PAW DFT in our DFT code, at 0 K, without vibrations or spin–orbit coupling. The cell is a periodic bicrystal of 92 atoms, with two equivalent boundaries about 13 Å apart. r²SCAN relaxed its atoms (to 0.01 eV/Å, from a shaken start in place of the program's test for saddles) and its third vector, with the other two held at r²SCAN's bulk lattice. The boundary's energy is the bicrystal's excess over the perfect crystal, on the same k-points in the plane. The work of separation is the energy to part one boundary into two faces in the same repeat, so it has no plastic work and no larger reconstruction. The faces are as the cut leaves them, and may keep part of the boundary. r²SCAN relaxed the faces on a coarser mesh, and their energy is on the bicrystal's. The values in PBEsol and RPBE are single points on r²SCAN's structures, scaled evenly to each method's own bulk volume. The bicrystal's mesh has 60 k-points, a Gaussian smearing of 0.15 eV is extrapolated to none, and the smooth cutoff's middle is 450 eV in r²SCAN, 450 eV in PBEsol and 450 eV in RPBE. The search for lower electronic states was on for these energies.", "search": "Potentials only proposed the structures. 1,013 trials, many with annealing, varied the grains' slide and the boundary's number of atoms, in repeats of up to 2 coincidence cells. Most ran on the learned potential NEP89, and the learned potential PET-MAD ranked the best. The first two searches, which were independent, ended on the same energy. r²SCAN relaxed 5 candidates, and this is the lowest that ended soundly, or the simplest within 0.003 J/m² plus 0.7% of it. The cut is the weakest that the potential found among 80 flat and wavy ones, with the two weakest compared in r²SCAN.", "lab_check": "This sort missed its lab check, of clean boundaries in metals. The median of three of our higher-energy boundaries stood for a polycrystal. The energies were measured hot, and ours are at 0 K. Works of separation are unchecked.", "our_tests": "These are of samples from all our crystals. Of 62 boundaries searched again, about three times as long and from other seeds, 4 fell by 3 to 5% in energy and no other by over 1%. In 30, grains 1.7 times as thick changed the energy by 1.3% on average (at most 6.5%), and the excess volume by 0.03 Å (10% of its mean). Relaxing 13 again, with no symmetry and the program's own tolerances and test for saddles, left 12 within 0.5%, while one grain of the other transformed. On six, VASP's r²SCAN was within 3% of our DFT code's in the work of separation, and in the energy within 4%, or 0.003 J/m² for a twin of 0.02.", "geometry": {"relation": "The upper grain is the lower one turned by 180° about the boundary's normal.", "disorientation_deg": 60.5, "lower_grain's_directions": {"x": "[1-10]", "y": "[33-7]"}, "r²SCAN_lattice_constants_A": [3.151, 3.151, 3.151], "in_series": ["symmetric tilt about [1-10], at 117.6° (the tilt angle, which is 0° on (001))"]}, "boundary_energy_J_m2": {"r²SCAN": 2.127, "PBEsol": 2.056, "RPBE": 1.886}, "work_of_separation_J_m2": {"r²SCAN": 4.36, "PBEsol": 4.68, "RPBE": 3.77}, "agreement": "The methods agree on the sign of the boundary's energy, and span 11% of r²SCAN's value. The methods agree on the sign of the work of separation, and span 21% of r²SCAN's value.", "r²SCAN_form": {"about": "A bond joins atoms within 3.8 Å. An atom is disturbed if its nearest shells, of twelve or more atoms, lie, as a root mean square, over a tenth of the shortest bond from their places in either grain. A hole's radius is the distance from its middle to the nearest nucleus. Counts are for one boundary.", "excess_volume_A3_per_A2": 0.28, "repeat_in_coincidence_cells": 1, "repeat's_area_A2": 57.5, "the_boundary's_plane_is": "no mirror or glide plane", "disturbed_atoms_per_nm2": 27.8, "net_bonds_missing_per_nm2": 17.4, "bonds_cut_in_separation_per_nm2": 52.2, "shortest_distances_A": {"bicrystal": {"Mo–Mo": 2.4}, "bulk": {"Mo–Mo": 2.73}}, "roomiest_hole's_radius_A": {"bicrystal": 2.16, "bulk": 1.76}}, "r²SCAN_sites": {"about": "The 10 most disturbed of the boundary's unlike sites, and then the bulk's.", "columns": ["element", "height_over_the_boundary_A", "in_each_repeat", "bonds", "shortest_bond_A", "mean_bond_A", "voronoi_volume_A3", "bader_charge_e"], "rows": [["Mo", 0.53, 2, 11, 2.4, 2.78, 15.1, -0.21], ["Mo", 0.64, 2, 12, 2.58, 2.86, 16.2, -0.13], ["Mo", 1.86, 2, 12, 2.4, 2.86, 15.3, -0.17], ["Mo", 0.68, 2, 14, 2.73, 3.01, 18.2, 0.14], ["Mo", 1.94, 2, 12, 2.58, 2.84, 15.8, -0.11], ["Mo", 0.94, 2, 15, 2.69, 3.06, 17.9, 0.11], ["Mo", 1.29, 2, 13, 2.62, 2.95, 17.2, 0.04], ["Mo", 2.69, 2, 13, 2.64, 2.93, 16.9, 0.06], ["Mo", 2.46, 2, 14, 2.66, 2.95, 16.4, 0.06], ["Mo", 2.19, 2, 14, 2.69, 2.91, 15.9, 0.06], ["Mo", "bulk", null, 14, 2.73, 2.91, 15.6, 0.0]]}, "r²SCAN_other_forms": [{"repeat_in_coincidence_cells": 1, "boundary_energy_J_m2": 2.201, "excess_volume_A3_per_A2": 0.27}, {"repeat_in_coincidence_cells": 2, "boundary_energy_J_m2": 2.209, "excess_volume_A3_per_A2": 0.28}], "r²SCAN_structure": {"about": "The relaxed bicrystal, in Cartesian Å. One boundary lies at z = 12.80, and the other at about 0.", "cell": [[4.456, 0.0, 0.0], [0.0, 12.895, 0.0], [0.0, 0.0, 25.592]], "atoms": ["Mo 2.12 0.47 0.53", "Mo 4.40 4.26 0.64", "Mo 2.22 8.17 0.68", "Mo 4.36 11.91 0.94", "Mo 2.15 3.00 1.29", "Mo 4.33 6.78 1.86", "Mo 2.11 10.62 1.94", "Mo 4.35 1.61 2.19", "Mo 2.12 5.43 2.46", "Mo 4.35 9.29 2.69", "Mo 2.13 0.24 3.01", "Mo 4.36 4.08 3.27", "Mo 2.11 7.95 3.55", "Mo 4.34 11.77 3.79", "Mo 2.12 2.75 4.07", "Mo 4.35 6.60 4.41", "Mo 2.12 10.44 4.61", "Mo 4.35 1.39 4.88", "Mo 2.12 5.24 5.18", "Mo 4.34 9.10 5.45", "Mo 2.12 0.05 5.71", "Mo 4.35 3.89 5.99", "Mo 2.12 7.76 6.28", "Mo 4.34 11.59 6.52", "Mo 2.12 2.55 6.80", "Mo 4.35 6.40 7.09", "Mo 2.11 10.24 7.35", "Mo 4.35 1.21 7.62", "Mo 2.12 5.06 7.91", "Mo 4.35 8.90 8.19", "Mo 2.12 12.74 8.39", "Mo 4.35 3.69 8.72", "Mo 2.12 7.57 9.00", "Mo 4.34 11.39 9.25", "Mo 2.13 2.37 9.52", "Mo 4.35 6.20 9.79", "Mo 2.12 10.05 10.10", "Mo 4.35 1.02 10.34", "Mo 2.12 4.83 10.61", "Mo 4.34 8.72 10.86", "Mo 2.10 12.56 10.94", "Mo 4.38 3.45 11.51", "Mo 2.13 7.44 11.85", "Mo 4.45 11.17 12.12", "Mo 2.17 2.19 12.16", "Mo 4.35 5.97 12.27", "Mo 2.33 12.42 13.32", "Mo 0.06 8.63 13.44", "Mo 2.24 4.73 13.47", "Mo 0.09 0.99 13.74", "Mo 2.31 9.89 14.08", "Mo 0.12 6.11 14.65", "Mo 2.34 2.27 14.73", "Mo 0.11 11.28 14.98", "Mo 2.34 7.47 15.25", "Mo 0.11 3.60 15.49", "Mo 2.33 12.65 15.81", "Mo 0.10 8.81 16.07", "Mo 2.35 4.94 16.34", "Mo 0.11 1.12 16.59", "Mo 2.33 10.14 16.87", "Mo 0.11 6.29 17.20", "Mo 2.34 2.45 17.41", "Mo 0.11 11.51 17.68", "Mo 2.33 7.65 17.97", "Mo 0.11 3.79 18.24", "Mo 2.34 12.85 18.50", "Mo 0.11 9.00 18.79", "Mo 2.34 5.14 19.07", "Mo 0.11 1.31 19.31", "Mo 2.33 10.34 19.60", "Mo 0.11 6.50 19.89", "Mo 2.34 2.65 20.15", "Mo 0.11 11.69 20.41", "Mo 2.33 7.83 20.71", "Mo 0.11 4.00 20.98", "Mo 2.34 0.15 21.19", "Mo 0.10 9.20 21.52", "Mo 2.34 5.33 21.80", "Mo 0.12 1.51 22.04", "Mo 2.33 10.53 22.32", "Mo 0.10 6.69 22.58", "Mo 2.33 2.85 22.90", "Mo 0.11 11.88 23.13", "Mo 2.34 8.06 23.40", "Mo 0.11 4.17 23.66", "Mo 2.35 0.34 23.73", "Mo 0.08 9.45 24.31", "Mo 2.32 5.46 24.65", "Mo 0.01 1.72 24.91", "Mo 2.29 10.71 24.95", "Mo 0.11 6.92 25.07"]}, "run_times": ["search for the boundary's low forms, on the learned potential NEP89 (in LAMMPS) and the learned potential PET-MAD, 2 runs: 341 to 411 s each on 16 vCPUs (AMD EPYC).", "r²SCAN relaxation of the bulk, in our DFT code (1 atoms): 12 s on 16 vCPUs (AMD EPYC).", "r²SCAN relaxation of one form of the boundary, with single points of it and of the perfect crystal, in our DFT code, 4 runs (92 to 94 atoms): 466 to 783 s each on 16 vCPUs (AMD EPYC, Intel Xeon).", "r²SCAN relaxation of one form of the boundary, with single points of it and of the perfect crystal, in our DFT code (186 atoms): 1,223 s on 32 vCPUs (AMD EPYC).", "r²SCAN single points of the bicrystal and the perfect crystal, in our DFT code, 2 runs (92 to 94 atoms): 2,274 to 2,576 s each on 16 vCPUs (AMD EPYC).", "search for the weakest cut, on the learned potential PET-MAD (92 atoms): 66 s on 16 vCPUs (AMD EPYC).", "r²SCAN relaxation and single point of the cleaved cell, in our DFT code, 2 runs (92 atoms): 638 to 911 s each on 32 vCPUs (AMD EPYC, Intel Xeon).", "PBEsol relaxation of the bulk, in our DFT code (1 atoms): 13 s on 16 vCPUs (AMD EPYC).", "PBEsol single points of the bicrystal and the perfect crystal, in our DFT code (92 atoms): 1,125 s on 16 vCPUs (AMD EPYC).", "PBEsol single point of the cleaved cell, in our DFT code (92 atoms): 306 s on 32 vCPUs (AMD EPYC).", "RPBE relaxation of the bulk, in our DFT code (1 atoms): 13 s on 16 vCPUs (AMD EPYC).", "RPBE single points of the bicrystal and the perfect crystal, in our DFT code (92 atoms): 1,094 s on 16 vCPUs (Intel Xeon).", "RPBE single point of the cleaved cell, in our DFT code (92 atoms): 322 s on 32 vCPUs (AMD EPYC).", "r²SCAN single points of the bicrystal and the perfect crystal, in our DFT code (186 atoms): 2,606 s on 32 vCPUs (AMD EPYC)."]}